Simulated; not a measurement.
{"formula": "Nb4C2AsP", "space_group": "P-6m2", "property": "orbital make-up of the electronic states", "method": {"name": "r²SCAN, with Löwdin's projections of the states", "program": "our DFT code", "known_error": "In our tests on 61 crystals, our DFT code and VASP agreed within 0.05 eV on a centre and 1 point on a share nine times in ten, but another choice of orbitals often changes a share by 10 to 60% of itself, and typically moves a centre by 0.1 eV, or by 0.3 for an early metal's d and 0.7 for a metal's p."}, "notes": ["Our DFT code projects the states on free atoms' orbitals, made orthogonal by Löwdin's method, and our own script averages over energy, so counts and shares are approximate.", "A shell's centre is the mean energy of the middle 80% of its filled states, over all its element's atoms, and its marks are the means around their 10% and 90% points. Its count includes its share of the bonds, so a formally empty shell has one too.", "Energies are from the Fermi level, and states are counted down to −17 eV. A shell may have gaps between its marks, so its centre is a mean and needn't be a level. Weight in a distant band can pull a mark far out, and the centre too.", "Densities of states are of both spins, and are converged to about 5%, except beside narrow peaks and in dips. Those at the Fermi level are averaged over about 0.1 eV, so beside a steep edge they take in its tail.", "The rest of the states lies in shells that aren't named, such as most elements' outer s, or in no orbital, as between the atoms. Most metals' empty p shells aren't projected on, so their neighbours' counts and shares take in part of that weight."], "structure": {"cell": {"a": 3.321, "c": 11.736}, "sites": [["Nb", "2g", 0, 0, 0.3528], ["Nb", "2h", "1/3", "2/3", 0.159], ["C", "2i", "2/3", "1/3", 0.254], ["As", "1a", 0, 0, 0], ["P", "1d", "1/3", "2/3", 0.5]], "relaxed_in": "r²SCAN", "starting_structure": "a calculated one from the Open Quantum Materials Database"}, "values": {"filled_shells": {"Nb 4d": {"electrons_per_atom": 4.1, "centre_eV": -3.84, "lower_mark_eV": null, "upper_mark_eV": -1.0}, "C 2p": {"electrons_per_atom": 3.2, "centre_eV": -4.75, "lower_mark_eV": -6.3, "upper_mark_eV": -3.1}, "As 4s": {"electrons_per_atom": 1.5, "centre_eV": -12.0, "lower_mark_eV": -13.2, "upper_mark_eV": -8.8}, "As 4p": {"electrons_per_atom": 3.6, "centre_eV": -4.09, "lower_mark_eV": -6.4, "upper_mark_eV": -1.6}, "P 3p": {"electrons_per_atom": 3.6, "centre_eV": -4.24, "lower_mark_eV": -6.4, "upper_mark_eV": -2.0}}, "states_at_the_fermi_level_per_eV_per_atom": 0.35, "mean_states_per_eV_per_atom_in_ranges_from_the_fermi_level": {"−1.5 to 0 eV": 0.3, "−0.3 to 0 eV": 0.34, "0 to 0.3 eV": 0.35, "0 to 1.5 eV": 0.54}, "shares_at_the_fermi_level_percent": {"Nb 4d": 80, "C 2p": 6, "As 4p": 6, "P 3p": 4, "As 4s": 1, "the rest": 4}, "states_at_the_fermi_level_per_eV_per_atom_of_its_element": {"Nb 4d": 0.55, "C 2p": 0.085, "As 4s": 0.017, "As 4p": 0.16, "P 3p": 0.12}}, "ground_state": {"method": "r²SCAN", "program": "our DFT code", "energy_above_hull_meV_per_atom": 6, "magnetic_order": "none"}, "notes_on_the_results": {"notes": ["Part of Nb 4d lies far down, among the s bands, which pull its lower mark down to −9.1 eV, so that isn't given as a value.", "Within 1.5 eV of the Fermi level the density of states, per eV and atom and averaged over about 0.1 eV, is highest (0.89) at +1.45 eV. Within 1.5 eV of the Fermi level it is lowest (0.18) at −1.05 eV."]}, "run_times": {"this_property": ["Our DFT code, r²SCAN single point with density of states (8 atoms, 432 k-points, 3,174-point k-mesh for the density of states): 56 s on 4 vCPUs (AMD EPYC)."]}}